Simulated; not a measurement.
{"formula": "Rb2TcI4Cl2", "space_group": "C2/m", "property": "magnetic ordering temperature, exchange couplings and magnons", "method": {"name": "r²SCAN+rVV10 fit to collinear orders' energies, with a classical Monte Carlo", "program": "The DFT code and UppASD 6.0.2", "known_error": "On insulators in our tests, it came within a quarter of the measured ordering temperature for 8 of 17, and was mostly too high."}, "notes": ["The couplings are from the energies of collinear orders, with the relaxed crystal held. 14 runs were made, in cells of up to 36 atoms. The k-meshes have 9 to 27 points.", "The Curie–Weiss temperature is much rougher than an ordering temperature, and can have the wrong sign where couplings compete.", "A coupling's neighbours are the number of such pairs that an atom of its first site has, on average.", "With the same couplings, quantum spins S would have mean-field and Curie–Weiss temperatures (S + 1)/S times as large as these classical ones.", "The values leave out spin–orbit coupling.", "The remaining notes are on the crystal's structure and ground state.", "Without a U, the gap in r²SCAN+rVV10 of a compound with moments on an open d shell can be several times too narrow.", "r²SCAN+rVV10 can choose the wrong magnetic order, or give one to a crystal that really has none."], "caution": "Some of these results are doubtful; see the notes after them.", "values": {"neel_temperature_K": 12, "mean_field_temperature_K": 28, "curie_weiss_temperature_K": -56, "model_keeps_the_order": true, "magnon_bandwidth_meV": 7.2, "fastest_magnon_speed_km_per_s": 6.2, "mean_spins_with_what_they_induce_μB": {"Tc": 3.0}, "chief_couplings": [{"pair": "Tc–Tc", "distance_Å": 7.54, "neighbours": 4, "spins": "half opposed", "J_meV": -0.87}, {"pair": "Tc–Tc", "distance_Å": 7.57, "neighbours": 4, "spins": "half opposed", "J_meV": -0.95}, {"pair": "Tc–Tc", "distance_Å": 7.87, "neighbours": 2, "spins": "opposed", "J_meV": -2.17}, {"pair": "Tc–Tc", "distance_Å": 8.0, "neighbours": 2, "spins": "opposed", "J_meV": -1.44}]}, "structure": {"cell": {"a": 12.942, "b": 7.867, "c": 8.001, "beta": 128.56}, "sites": [["Rb", "4i", 0.2483, 0, 0.789], ["Tc", "2a", 0, 0, 0], ["I", "8j", 0.0281, 0.2456, 0.2699], ["Cl", "4i", 0.2308, 0, 0.19]], "relaxed_in": "r²SCAN+rVV10", "starting_structure": "a calculated one from the Alexandria database"}, "ground_state": {"method": "r²SCAN+rVV10", "program": "dft", "energy_above_hull_meV_per_atom": 12, "magnetic_order": "antiferromagnetic"}, "notes_on_the_results": {"notes": ["They are fitted to E = −Σ J e·e over pairs of unit vectors, so a positive J favours parallel spins. There are 4 couplings, out to 8.0 Å, which take in those of longer bonds. The fit misses the energies by 0.12 meV per spin, where those energies span 11 meV per spin. So large a misfit could hide weak couplings that matter, so the results are rough.", "All of one atom's couplings add up to: Tc +7.21 meV. In such a sum each counts as positive where it favours this order. In the model, parallel spins lie 11 meV per spin above this order, with the structure held.", "In the model this order is stable against every small turn, so no spiral, canting or other order lies lower.", "In one direction its order has next to no stiffness, since its layers or chains are hardly coupled or since couplings cancel, and a lone layer or chain of such spins never quite orders. So the Monte Carlo's figure is only an estimate: the temperature at which the order spreads across the finite sample that was simulated, or across one of its layers. Whether and where the real crystal orders would depend on its anisotropy and on quantum fluctuations, which are left out. Couplings that oppose this order cancel 34% of those that favour it. The Monte Carlo's figure is sensitive to errors in that share.", "The magnons are from linear spin-wave theory without anisotropy. The long waves' speed in the slowest direction couldn't be settled."]}, "run_times": {"this_property": ["r²SCAN+rVV10 single point, 14 runs (spin-polarised): from 9 s (18 atoms, 18 k-points) to 41 s (36 atoms, 12 k-points) on 16 vCPUs (Intel Xeon), summing to 4.3 min.", "UppASD, classical Heisenberg Monte Carlo temperature scan with the model's ground state and spin waves (2 spins and 12 couplings per cell, supercells of some thousands of spins): 24 s on 16 vCPUs (AMD EPYC).", "Together these used 76 vCPU-minutes."]}}